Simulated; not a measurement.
{"formula": "La5Co2Al3", "space_group": "Cmcm", "property": "relaxed structure and formation energy", "method": {"name": "r²SCAN", "program": "dft", "known_error": "On alloys and other crystals with few anions or none in our tests, it missed measured formation enthalpies by 0.05 eV per atom and volumes by 1.5% on average. Its competing phases and elements may have used any of our builds. Put on one zero, their energies agreed within 0.13 meV per atom in nine of ten, but about one magnetic run in fifty ended in another state."}, "notes": ["A learned potential took the relaxation's first steps, and DFT finished it. No distortion of lower symmetry was looked for, except any that an order of spins or orbitals brings, so the crystal may be unstable against one.", "The hull is built from a list of measured and predicted phases of these elements, in the same method. Most of those were relaxed by a learned potential and then loosely by DFT, which in a few left the potential's cell as it was.", "In our tests the cohesive energies of 22 transition metals missed by 0.4 eV per atom on average, and a compound carries its elements' errors in proportion.", "The states at the Fermi level are averaged over about 0.1 eV.", "A label such as La1 counts that element's sites, in the structure's order.", "The formation energy is relative to double hcp La, ferromagnetic fcc Co (lower in r²SCAN than its usual form) and fcc Al.", "Our list of phases has no other structure of this formula, so none was compared.", "r²SCAN puts the magnetic metals Cr, Fe and Co too low in energy beside many of their compounds, so one that has been made can seem unstable, most of all where that element is among its competing phases. In our tests, the formation energies of CoSb, Co₂P, Zr₂Co, HfCo₂, FeGe, FeSi and Cr₃Si lay about 0.1 to 0.2 eV per atom above measured ones, but those of Pt's alloys with Cr or Fe (CrPt₃, FePt, FePt₃ and Fe₃Pt) lay about as far below."], "caution": "Some of these results are doubtful; see the notes after them.", "values": {"formation_energy_eV_per_atom": -0.286, "energy_above_hull_meV_per_atom": 38, "cohesive_energy_eV_per_atom": 4.27, "band_gap_eV": 0.0, "states_at_fermi_level_per_eV_per_atom": 0.89, "unenhanced_sommerfeld_coefficient_mJ_per_K2_per_mol_of_atoms": 2.09, "density_g_per_cm3": 5.82, "volume_Å3_per_atom": 25.48, "magnetic_order": "none", "dimensions_of_bonding": 3, "is_polar": false, "nearest_neighbours_Å": {"Co–Al": 2.44, "La–Co": 2.65, "La–Al": 3.2}, "neighbours": {"La1": "4 Co (2 at 2.65 and 2 at 3.39 Å, the nearest two 97° apart), 6 Al (1 at 3.20, 4 at 3.42 and 1 at 3.55 Å) and 2 La at 3.75 Å", "La2": "2 Co at 2.88 Å (107° apart), 5 Al (2 at 3.25, 1 at 3.32 and 2 at 3.39 Å) and 5 La (1 at 3.40, 2 at 3.47 and 2 at 3.89 Å)", "La3": "5 Al (1 at 3.20, 2 at 3.25 and 2 at 3.77 Å), 7 La at 3.47 to 3.89 Å and 2 Co at 3.65 Å", "Co": "3 Al (1 at 2.44 and 2 at 2.47 Å), 4 La (1 at 2.65, 2 at 2.88 and 1 at 3.39 Å) and 1 Co at 2.69 Å", "Al1": "2 Co at 2.44 Å (108° apart) and 7 La (3 at 3.20 and 4 at 3.25 Å)", "Al2": "2 Co at 2.47 Å (66° apart) and 9 La at 3.25 to 3.77 Å"}, "lowest_mixture_of_other_formulas": [{"formula": "La3Al", "space_group": "P6_3/mmc", "share_of_atoms": 0.514, "formation_energy_eV_per_atom": -0.259, "structure_is_from": "the Materials Project"}, {"formula": "CoAl", "space_group": "Pm-3m", "share_of_atoms": 0.343, "formation_energy_eV_per_atom": -0.537, "structure_is_from": "the Materials Project"}, {"formula": "La4Co", "space_group": "I4_1/amd", "share_of_atoms": 0.143, "formation_energy_eV_per_atom": -0.05, "structure_is_from": "Alexandria"}], "energy_above_that_mixture_meV_per_atom": 38}, "structure": {"cell": {"a": 14.184, "b": 6.75, "c": 10.645}, "sites": [["La", "4c", 0, 0.0887, 0.25], ["La", "8e", 0.38, 0, 0], ["La", "8g", 0.2144, 0.7647, 0.25], ["Co", "8f", 0, 0.172, 0.5642], ["Al", "4c", 0, 0.6151, 0.25], ["Al", "8e", 0.1457, 0, 0]], "relaxed_in": "r²SCAN", "before_relaxation": {"source": "a guess, made by putting other elements into another crystal's structure, and relaxing or resizing it with learned potentials", "space_group": "Cmcm", "cell": {"a": 14.277, "b": 6.747, "c": 10.573}, "sites": [["La", "4c", 0, 0.0957, 0.25], ["La", "8e", 0.3799, 0, 0], ["La", "8g", 0.2155, 0.7632, 0.25], ["Co", "8f", 0, 0.1768, 0.5628], ["Al", "4c", 0, 0.6189, 0.25], ["Al", "8e", 0.1424, 0, 0]]}}, "notes_on_the_results": {"notes": ["In a separate calculation of its elastic constants at 0 K, a strain lowered the structure's energy, so it came out mechanically unstable. These values are for it undistorted.", "The relaxed crystal is itself among the listed phases, one built by analogy with a form of La₅Ni₂Al₃.", "No lower state came from starting with parallel or opposed spins."]}, "run_times": {"relaxation_and_ground_state": ["The learned potential PET-OMat, first guess at the structure, which DFT may not use (20 atoms): 13 s on 4 vCPUs (AMD EPYC).", "r²SCAN single point (20 atoms, 24 k-points, spin-polarised): 66 s on 4 vCPUs (AMD EPYC).", "r²SCAN single point, 11 runs: from 11 s (20 atoms, 96 k-points, light settings) to 1.8 min (40 atoms, 72 k-points, spin-polarised, light settings) on 16 vCPUs (AMD EPYC), summing to 8.5 min.", "r²SCAN relaxation (20 atoms, 108 k-points, 7 steps): 35 s on 16 vCPUs (AMD EPYC).", "r²SCAN single point with band energies (20 atoms, 96 k-points, bands at 106 k-points): 45 s on 16 vCPUs (AMD EPYC).", "Together these used 2.7 vCPU-hours."]}}